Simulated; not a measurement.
{"material": "ZrRu on 6H-SiC(0001)", "family": "contacts to silicon carbide", "design": {"semiconductor": "6H-SiC", "face": "(0001)", "contact": "ZrRu"}, "name": "ZrRu on 6H-SiC(0001)", "semiconductor": "6H-SiC", "semiconductor_face": "(0001)", "contact": "ZrRu", "contact_structure": "relaxed from COD 1539013", "contact_space_group": "Pm-3m", "spin": "none, so any magnetic order is left out", "terminating_element": null, "segregated_element": null, "method": "Periodic cells of alternating semiconductor and contact, each with two interfaces and its own orientation of the contact, which takes the strain. The learned potential PET-MAD chose each cell's endings and arrangement. Our DFT code then relaxed all but the semiconductor's middle in r²SCAN (PAW, 480 eV). A barrier joins r²SCAN's Fermi level to the bulk's HSE06 band edges through the electrostatic potential in that middle, with spin–orbit coupling in the valence edge. It is the named face's, and the interface energy is the mean of that face's and the opposite one's. The interface energy is against the bulk semiconductor and the strained contact, whose strain energy is the learned potential's, at the chemical potentials given, which are in the middle of any range that is left free, and against the pure element for any added atoms. That with no reservoir has each cell at the potentials that favour it least, of those that the two crystals allow. A relaxation has settled once its forces are under 0.12 eV/Å and the next step promises under 0.03 eV, or once they are under 0.35 eV/Å and two steps have gained under 0.03 eV.", "check_against_measurements": {"summary": "This method failed its comparison with measurements on such contacts. Against 8 published barriers of cleanly laid or reacted contacts on bare 6H-SiC, it was 0.39 eV off (root mean square), and 0.18 eV too high on average. Seven more, on oxygen-covered 3C-SiC, were 0.71 eV too low. Over all 15, the difference between two contacts was 0.51 eV off, which is worse than the 0.41 eV of predicting none, and had the right sign in only 12 of 23 pairs that differ by 0.2 eV or more. Most compounds, and interface energies, are unchecked. The calculated gaps are 0.11 to 0.14 eV under the measured ones in Hara's thesis (Kyoto University). So these values are this method's, and aren't known to be a real contact's.", "properties": {}}, "notes": ["on this polar face the barrier is rough, as the potential's slope in the semiconductor's middle is followed in a straight line to the face", "every interface is clean and at 0 K; the search lets the outer 3 to 4 Å of each crystal mix, which for a reactive metal can take up most or all of the contact, as that may be only 11 Å thick", "the search is short and can miss the lowest arrangement, and the barriers have no image lowering or band bending", "the k-mesh is shifted to leave out the zone's centre, so states at a band's very edge aren't sampled; a negative barrier means that the Fermi level lies in the band, and its size is rough", "VASP supplied the band edges' small steps from the k-mesh to the true extrema, and the spin–orbit shift", "the search could add or remove outer atoms, so the element that meets the contact needn't be the one that usually ends this face"], "electron_barrier_eV": 1.05, "hole_barrier_eV": 1.86, "hse06_band_gap_eV": 2.91, "interface_energy_J_per_m2": 1.92, "interface_energy_with_no_reservoir_J_per_m2": 2.31, "values_are": "means over the cells", "cells_without_a_result": 0, "barrier_standard_error_eV": 0.19, "barrier_standard_error_is": "from the 0.27 eV by which such a contact's cells usually scatter", "chemical_potentials_against_the_elements_eV": {"Si": -0.36, "C": -0.36, "Zr": -0.73, "Ru": -0.73}, "cells": [{"contact_face": "(111)", "contact_strains_percent": [2.0, 2.0], "area_angstrom2": 57.4, "formula": "C57Ru18Si62Zr19", "electron_barrier_eV": 1.24, "hole_barrier_eV": 1.67, "interface_energy_J_per_m2": 1.93, "rough_electron_barrier_at_the_opposite_face_eV": 1.52, "k_mesh": [4, 4, 1], "largest_force_eV_per_angstrom": 0.049, "relaxation_settled": true, "thickest_mixed_layer_angstrom": 1.2, "contact_atoms": 37, "contact_atoms_over_3.6_angstrom_from_the_semiconductors": 19, "structure_from_the_learned_potential": {"lattice_angstrom": [[-1.538, 7.993, 0.0], [-6.153, -5.329, 0.0], [2.166, -1.171, 33.523]], "species": ["Ru", "Ru", "Ru", "Zr", "Zr", "Zr", "Ru", "Ru", "Ru", "Si", "C", "Zr", "Zr", "Si", "Si", "Si", "Si", "Si", "C", "C", "C", "C", "C", "C", "C", "Si", "Si", "Si", "Si", "Si", "Si", "Si", "C", "C", "C", "C", "C", "C", "C", "Si", "Si", "Si", "Si", "Si", "Si", "Si", "C", "C", "C", "C", "C", "C", "C", "Si", "Si", "Si", "Si", "Si", "Si", "Si", "C", "C", "C", "C", "C", "C", "C", "Si", "Si", "Si", "Si", "Si", "Si", "Si", "C", "C", "C", "C", "C", "C", "C", "Si", "Si", "Si", "Si", "Si", "Si", "Si", "C", "C", "C", "C", "C", "C", "C", "Si", "Si", "Si", "Si", "Si", "Si", "Si", "C", "C", "C", "C", "C", "C", "C", "Si", "Si", "Si", "Si", "Si", "Si", "Si", "C", "C", "C", "C", "C", "C", "C", "Si", "Si", "Si", "Si", "Si", "Si", "Zr", "Zr", "Si", "Ru", "Ru", "Ru", "Zr", "Zr", "Zr", "Ru", "Ru", "Ru", "Zr", "Zr", "Zr", "Ru", "Ru", "Ru", "Zr", "Zr", "Zr", "Ru", "Ru", "Ru", "Zr", "Zr", "Zr"], "cartesian_positions_angstrom": [[-5.219, -2.403, -13.469], [-2.152, 6.535, -13.299], [-3.73, 2.062, -13.299], [-1.129, 1.142, -12.521], [-4.129, 4.731, -12.419], [-5.836, 0.368, -12.297], [-3.352, -0.625, -11.704], [-1.483, 3.653, -11.672], [-6.25, 3.197, -11.273], [-5.182, -2.275, -11.166], [-3.003, 4.453, -10.385], [-3.282, 1.923, -10.324], [-2.802, 6.849, -10.284], [-0.356, 1.58, -9.812], [-4.687, 4.222, -9.719], [-4.605, -0.481, -9.655], [-6.141, 1.505, -9.626], [-1.28, 4.708, -9.621], [-6.181, -3.558, -7.924], [-1.529, -0.905, -7.922], [-3.089, 1.789, -7.923], [-4.652, 4.446, -7.868], [-4.604, -0.87, -7.827], [-1.484, 4.435, -7.793], [-6.152, 1.764, -7.781], [-3.028, 0.023, -7.287], [-3.076, 5.349, -7.268], [-1.571, 2.642, -7.265], [-0.031, -0.017, -7.26], [-4.647, -2.663, -7.269], [-4.591, 2.646, -7.238], [-6.131, -0.001, -7.133], [-4.627, -2.666, -5.367], [-6.147, -0.0, -5.287], [-3.071, 0.001, -5.36], [-4.613, 2.667, -5.341], [-0.003, 0.005, -5.353], [-1.54, 2.66, -5.355], [-3.082, 5.325, -5.362], [-6.16, -3.552, -4.724], [-1.547, 4.434, -4.716], [-4.601, -0.891, -4.715], [-6.154, 1.788, -4.712], [-1.54, -0.888, -4.73], [-3.075, 1.773, -4.725], [-4.618, 4.442, -4.727], [-6.153, -3.553, -2.831], [-1.538, 4.441, -2.831], [-4.615, -0.888, -2.831], [-6.153, 1.776, -2.831], [-1.538, -0.888, -2.831], [-3.077, 1.776, -2.831], [-4.615, 4.441, -2.831], [-1.538, 0.888, -2.204], [-3.077, 3.553, -2.204], [-6.153, -1.776, -2.204], [-1.538, 6.217, -2.204], [-3.077, -1.776, -2.204], [-4.615, 0.888, -2.204], [-6.153, 3.553, -2.204], [-1.538, 0.888, -0.317], [-3.077, 3.553, -0.317], [-6.153, -1.776, -0.317], [-1.538, 6.217, -0.317], [-3.077, -1.776, -0.317], [-4.615, 0.888, -0.317], [-6.153, 3.553, -0.317], [-4.615, -2.664, 0.314], [-6.153, 0.0, 0.314], [-3.077, 0.0, 0.314], [-4.615, 2.664, 0.314], [0.0, 0.0, 0.314], [-1.538, 2.664, 0.314], [-3.077, 5.329, 0.314], [-4.615, -2.664, 2.206], [-6.153, 0.0, 2.206], [-3.077, 0.0, 2.206], [-4.615, 2.664, 2.206], [0.0, 0.0, 2.206], [-1.538, 2.664, 2.206], [-3.077, 5.329, 2.206], [-1.538, 0.888, 2.831], [-3.077, 3.553, 2.831], [-6.153, -1.776, 2.831], [-1.538, 6.217, 2.831], [-3.077, -1.776, 2.831], [-4.615, 0.888, 2.831], [-6.153, 3.553, 2.831], [-1.538, 0.889, 4.723], [-3.073, 3.558, 4.719], [-6.151, -1.775, 4.722], [-1.54, 6.215, 4.722], [-3.082, -1.774, 4.719], [-4.616, 0.892, 4.722], [-6.152, 3.547, 4.719], [-6.147, -3.553, 5.343], [-1.532, 4.441, 5.354], [-4.618, -0.882, 5.354], [-6.158, 1.772, 5.354], [-1.543, -0.892, 5.343], [-3.079, 1.783, 5.343], [-4.615, 4.442, 5.339], [-4.615, 4.442, 7.217], [-1.55, -0.903, 7.233], [-6.133, -3.553, 7.233], [-3.085, 1.795, 7.234], [-6.167, 1.771, 7.254], [-1.525, 4.432, 7.254], [-4.614, -0.871, 7.254], [-0.022, -0.003, 7.841], [-3.069, 0.022, 7.842], [-1.523, 2.647, 7.843], [-3.083, 5.294, 7.875], [-4.643, 2.689, 7.877], [-4.581, -2.65, 7.877], [-6.154, 0.001, 7.914], [-3.052, 5.244, 9.731], [-4.706, 2.684, 9.735], [-4.554, -2.596, 9.734], [-0.052, 0.0, 9.758], [-3.052, 0.043, 9.761], [-1.514, 2.621, 9.763], [-6.156, 0.001, 9.852], [-1.576, -1.043, 10.264], [-3.194, 1.888, 10.266], [-5.997, -3.508, 10.269], [-1.567, 4.382, 10.448], [-6.194, 1.829, 10.448], [-4.551, -0.88, 10.449], [-4.612, 4.447, 11.227], [-1.541, 0.888, 11.917], [-6.155, 0.002, 12.422], [-6.614, 2.469, 12.779], [-1.906, 3.706, 12.781], [-3.799, -0.831, 12.784], [-4.134, 1.849, 13.494], [-5.568, -2.669, 13.5], [-2.61, 6.16, 13.498], [-4.618, 4.443, 14.451], [-1.544, 0.894, 14.557], [-6.156, 0.011, 14.712], [-3.596, -0.881, 15.484], [-6.67, 2.664, 15.484], [-2.043, 3.566, 15.485], [-2.58, 6.217, 16.382], [-4.105, 1.789, 16.399], [-5.628, -2.656, 16.38], [-6.145, 0.019, 17.408], [-1.548, 0.907, 17.34], [-4.613, 4.432, 17.28], [-3.597, -0.868, 18.336], [-6.678, 2.672, 18.278], [-2.035, 3.551, 18.289], [-2.62, 6.242, 19.148], [-4.058, 1.78, 19.226], [-5.617, -2.648, 19.165]]}, "structure_relaxed_in_r2scan": {"lattice_angstrom": [[-1.538, 7.993, 0.0], [-6.153, -5.329, 0.0], [2.208, -1.16, 33.515]], "species": ["Ru", "Ru", "Ru", "Zr", "Zr", "Zr", "Ru", "Ru", "Ru", "Si", "C", "Zr", "Zr", "Si", "Si", "Si", "Si", "Si", "C", "C", "C", "C", "C", "C", "C", "Si", "Si", "Si", "Si", "Si", "Si", "Si", "C", "C", "C", "C", "C", "C", "C", "Si", "Si", "Si", "Si", "Si", "Si", "Si", "C", "C", "C", "C", "C", "C", "C", "Si", "Si", "Si", "Si", "Si", "Si", "Si", "C", "C", "C", "C", "C", "C", "C", "Si", "Si", "Si", "Si", "Si", "Si", "Si", "C", "C", "C", "C", "C", "C", "C", "Si", "Si", "Si", "Si", "Si", "Si", "Si", "C", "C", "C", "C", "C", "C", "C", "Si", "Si", "Si", "Si", "Si", "Si", "Si", "C", "C", "C", "C", "C", "C", "C", "Si", "Si", "Si", "Si", "Si", "Si", "Si", "C", "C", "C", "C", "C", "C", "C", "Si", "Si", "Si", "Si", "Si", "Si", "Zr", "Zr", "Si", "Ru", "Ru", "Ru", "Zr", "Zr", "Zr", "Ru", "Ru", "Ru", "Zr", "Zr", "Zr", "Ru", "Ru", "Ru", "Zr", "Zr", "Zr", "Ru", "Ru", "Ru", "Zr", "Zr", "Zr"], "cartesian_positions_angstrom": [[-5.26, -2.402, -13.505], [-2.178, 6.511, -13.379], [-3.724, 2.042, -13.382], [-1.152, 1.104, -12.517], [-4.131, 4.734, -12.418], [-5.838, 0.356, -12.325], [-3.358, -0.64, -11.741], [-1.459, 3.622, -11.63], [-6.225, 3.208, -11.262], [-5.147, -2.29, -11.168], [-3.001, 4.471, -10.41], [-3.285, 1.918, -10.317], [-2.823, 6.848, -10.272], [-0.336, 1.561, -9.798], [-4.685, 4.213, -9.709], [-4.567, -0.447, -9.664], [-6.172, 1.508, -9.619], [-1.293, 4.719, -9.613], [-6.182, -3.56, -7.919], [-1.529, -0.901, -7.932], [-3.09, 1.795, -7.928], [-4.651, 4.446, -7.868], [-4.605, -0.864, -7.832], [-1.481, 4.438, -7.796], [-6.152, 1.757, -7.774], [-3.032, 0.025, -7.287], [-3.075, 5.352, -7.268], [-1.568, 2.643, -7.263], [-0.031, -0.019, -7.254], [-4.646, -2.657, -7.272], [-4.593, 2.646, -7.232], [-6.128, -0.001, -7.131], [-4.626, -2.663, -5.365], [-6.146, -0.0, -5.284], [-3.069, 0.002, -5.36], [-4.612, 2.667, -5.337], [-0.002, 0.005, -5.349], [-1.54, 2.661, -5.355], [-3.079, 5.325, -5.359], [-6.159, -3.552, -4.724], [-1.545, 4.433, -4.716], [-4.6, -0.89, -4.716], [-6.154, 1.788, -4.711], [-1.54, -0.886, -4.728], [-3.074, 1.772, -4.723], [-4.618, 4.442, -4.727], [-6.153, -3.553, -2.831], [-1.538, 4.441, -2.831], [-4.615, -0.888, -2.831], [-6.153, 1.776, -2.831], [-1.538, -0.888, -2.831], [-3.077, 1.776, -2.831], [-4.615, 4.441, -2.831], [-1.538, 0.888, -2.204], [-3.077, 3.553, -2.204], [-6.153, -1.776, -2.204], [-1.538, 6.217, -2.204], [-3.077, -1.776, -2.204], [-4.615, 0.888, -2.204], [-6.153, 3.553, -2.204], [-1.538, 0.888, -0.317], [-3.077, 3.553, -0.317], [-6.153, -1.776, -0.317], [-1.538, 6.217, -0.317], [-3.077, -1.776, -0.317], [-4.615, 0.888, -0.317], [-6.153, 3.553, -0.317], [-4.615, -2.664, 0.314], [-6.153, 0.0, 0.314], [-3.077, 0.0, 0.314], [-4.615, 2.664, 0.314], [0.0, 0.0, 0.314], [-1.538, 2.664, 0.314], [-3.077, 5.329, 0.314], [-4.615, -2.664, 2.206], [-6.153, 0.0, 2.206], [-3.077, 0.0, 2.206], [-4.615, 2.664, 2.206], [0.0, 0.0, 2.206], [-1.538, 2.664, 2.206], [-3.077, 5.329, 2.206], [-1.538, 0.888, 2.831], [-3.077, 3.553, 2.831], [-6.153, -1.776, 2.831], [-1.538, 6.217, 2.831], [-3.077, -1.776, 2.831], [-4.615, 0.888, 2.831], [-6.153, 3.553, 2.831], [-1.539, 0.886, 4.722], [-3.073, 3.554, 4.718], [-6.15, -1.776, 4.723], [-1.54, 6.212, 4.722], [-3.082, -1.776, 4.717], [-4.617, 0.89, 4.722], [-6.153, 3.547, 4.718], [-6.149, -3.555, 5.342], [-1.534, 4.436, 5.354], [-4.616, -0.884, 5.353], [-6.159, 1.77, 5.35], [-1.543, -0.895, 5.341], [-3.078, 1.78, 5.343], [-4.615, 4.44, 5.337], [-4.616, 4.438, 7.212], [-1.549, -0.906, 7.228], [-6.14, -3.556, 7.23], [-3.083, 1.786, 7.232], [-6.166, 1.766, 7.247], [-1.53, 4.428, 7.256], [-4.614, -0.878, 7.253], [-0.02, -0.007, 7.842], [-3.068, 0.012, 7.852], [-1.528, 2.644, 7.856], [-3.086, 5.296, 7.874], [-4.64, 2.683, 7.866], [-4.586, -2.66, 7.872], [-6.154, -0.004, 7.906], [-3.041, 5.262, 9.738], [-4.698, 2.662, 9.726], [-4.584, -2.601, 9.734], [-0.038, 0.002, 9.743], [-3.051, 0.019, 9.76], [-1.532, 2.622, 9.771], [-6.155, -0.005, 9.845], [-1.549, -1.025, 10.31], [-3.201, 1.85, 10.29], [-6.024, -3.514, 10.292], [-1.568, 4.386, 10.46], [-6.194, 1.824, 10.444], [-4.559, -0.889, 10.458], [-4.624, 4.429, 11.166], [-1.569, 0.908, 11.975], [-6.155, 0.033, 12.398], [-6.586, 2.486, 12.783], [-1.871, 3.767, 12.818], [-3.868, -0.835, 12.813], [-4.145, 1.872, 13.501], [-5.569, -2.633, 13.511], [-2.616, 6.167, 13.47], [-4.615, 4.458, 14.517], [-1.548, 0.916, 14.589], [-6.152, 0.04, 14.73], [-3.58, -0.872, 15.489], [-6.665, 2.69, 15.49], [-2.046, 3.586, 15.501], [-2.576, 6.246, 16.379], [-4.095, 1.797, 16.424], [-5.629, -2.649, 16.402], [-6.126, 0.029, 17.39], [-1.536, 0.91, 17.341], [-4.605, 4.45, 17.283], [-3.582, -0.867, 18.312], [-6.646, 2.682, 18.257], [-2.023, 3.562, 18.264], [-2.583, 6.241, 19.124], [-4.033, 1.785, 19.235], [-5.609, -2.642, 19.161]]}}, {"contact_face": "(111)", "contact_strains_percent": [0.1, 0.1], "area_angstrom2": 73.8, "formula": "C72Ru24Si75Zr28", "electron_barrier_eV": 0.86, "hole_barrier_eV": 2.05, "interface_energy_J_per_m2": 1.92, "rough_electron_barrier_at_the_opposite_face_eV": 1.85, "k_mesh": [4, 4, 1], "largest_force_eV_per_angstrom": 0.095, "relaxation_settled": true, "thickest_mixed_layer_angstrom": 0.0, "contact_atoms": 52, "contact_atoms_over_3.6_angstrom_from_the_semiconductors": 31, "structure_from_the_learned_potential": {"lattice_angstrom": [[9.23, 0.0, 0.0], [-4.615, 7.993, 0.0], [3.917, -1.173, 33.644]], "species": ["Ru", "Ru", "Ru", "Ru", "Zr", "Zr", "Zr", "Zr", "Ru", "Ru", "Ru", "Ru", "Zr", "Zr", "Zr", "Zr", "Si", "Si", "Si", "Si", "Si", "C", "C", "C", "C", "C", "C", "C", "C", "C", "Si", "Si", "Si", "Si", "Si", "Si", "Si", "Si", "Si", "C", "C", "C", "C", "C", "C", "C", "C", "C", "Si", "Si", "Si", "Si", "Si", "Si", "Si", "Si", "Si", "C", "C", "C", "C", "C", "C", "C", "C", "C", "Si", "Si", "Si", "Si", "Si", "Si", "Si", "Si", "Si", "C", "C", "C", "C", "C", "C", "C", "C", "C", "Si", "Si", "Si", "Si", "Si", "Si", "Si", "Si", "Si", "C", "C", "C", "C", "C", "C", "C", "C", "C", "Si", "Si", "Si", "Si", "Si", "Si", "Si", "Si", "Si", "C", "C", "C", "C", "C", "C", "C", "C", "C", "Si", "Si", "Si", "Si", "Si", "Si", "Si", "Si", "Si", "C", "C", "C", "C", "C", "C", "C", "C", "C", "Si", "Si", "Si", "Si", "Si", "Si", "Si", "Si", "Si", "Si", "C", "C", "C", "C", "C", "C", "C", "C", "C", "Si", "Si", "Si", "Si", "Si", "Si", "Zr", "Zr", "Zr", "Zr", "Ru", "Ru", "Ru", "Ru", "Zr", "Zr", "Zr", "Zr", "Ru", "Ru", "Ru", "Ru", "Zr", "Zr", "Zr", "Zr", "Ru", "Ru", "Ru", "Ru", "Zr", "Zr", "Zr", "Zr", "Ru", "Ru", "Ru", "Ru", "Zr", "Zr", "Zr", "Zr"], "cartesian_positions_angstrom": [[1.448, 7.934, -13.352], [3.759, 3.941, -13.291], [1.449, 0.027, -13.251], [-0.786, 3.899, -13.261], [-0.845, 6.61, -12.515], [6.075, 2.591, -12.429], [3.748, 6.621, -12.427], [1.463, 2.616, -12.134], [6.135, 5.312, -11.754], [3.88, 1.255, -11.451], [1.492, 5.384, -11.459], [8.156, 1.153, -11.256], [-3.07, 7.47, -10.285], [-1.224, 4.253, -10.284], [4.282, 4.246, -10.282], [0.706, 7.501, -10.055], [6.252, 2.059, -9.814], [3.388, 7.053, -9.81], [1.511, 4.068, -9.576], [2.739, 1.937, -9.574], [0.268, 1.926, -9.549], [-3.074, 7.121, -7.942], [-1.525, 4.435, -7.941], [4.595, 4.43, -7.939], [6.15, 1.77, -7.906], [3.069, 7.106, -7.906], [0.013, 7.112, -7.89], [1.532, 4.425, -7.756], [3.059, 1.781, -7.756], [0.01, 1.782, -7.732], [6.15, 5.327, -7.383], [-1.539, 7.957, -7.272], [-0.032, 5.346, -7.272], [4.616, 2.697, -7.259], [3.105, 5.314, -7.258], [-1.545, 2.702, -7.25], [-4.585, 7.968, -7.249], [6.148, -0.003, -7.23], [1.537, 2.665, -7.096], [-0.003, -0.01, -5.346], [7.682, 2.668, -5.346], [6.152, 5.328, -5.399], [-1.54, 7.986, -5.351], [1.538, 2.665, -5.261], [-0.007, 5.332, -5.351], [1.544, 7.997, -5.344], [4.62, 2.665, -5.351], [3.078, 5.334, -5.351], [3.082, 7.102, -4.72], [6.152, 1.783, -4.721], [4.626, 4.447, -4.741], [-3.075, 7.091, -4.739], [-0.014, 1.769, -4.712], [-1.55, 4.45, -4.739], [-0.006, 7.102, -4.729], [3.088, 1.766, -4.712], [1.534, 4.456, -4.712], [3.077, 7.105, -2.831], [6.153, 1.776, -2.831], [4.615, 4.441, -2.831], [-3.077, 7.105, -2.831], [0.0, 1.776, -2.831], [-1.538, 4.441, -2.831], [0.0, 7.105, -2.831], [3.077, 1.776, -2.831], [1.538, 4.441, -2.831], [1.538, 6.217, -2.204], [4.615, 0.888, -2.204], [3.077, 3.553, -2.204], [4.615, 6.217, -2.204], [7.692, 0.888, -2.204], [6.153, 3.553, -2.204], [-1.538, 6.217, -2.204], [1.538, 0.888, -2.204], [0.0, 3.553, -2.204], [1.538, 6.217, -0.317], [4.615, 0.888, -0.317], [3.077, 3.553, -0.317], [4.615, 6.217, -0.317], [7.692, 0.888, -0.317], [6.153, 3.553, -0.317], [-1.538, 6.217, -0.317], [1.538, 0.888, -0.317], [0.0, 3.553, -0.317], [0.0, 0.0, 0.314], [7.692, 2.664, 0.314], [6.153, 5.329, 0.314], [-1.538, 7.993, 0.314], [1.538, 2.664, 0.314], [0.0, 5.329, 0.314], [1.538, 7.993, 0.314], [4.615, 2.664, 0.314], [3.077, 5.329, 0.314], [0.0, 0.0, 2.206], [7.692, 2.664, 2.206], [6.153, 5.329, 2.206], [-1.538, 7.993, 2.206], [1.538, 2.664, 2.206], [0.0, 5.329, 2.206], [1.538, 7.993, 2.206], [4.615, 2.664, 2.206], [3.077, 5.329, 2.206], [1.538, 6.217, 2.831], [4.615, 0.888, 2.831], [3.077, 3.553, 2.831], [4.615, 6.217, 2.831], [7.692, 0.888, 2.831], [6.153, 3.553, 2.831], [-1.538, 6.217, 2.831], [1.538, 0.888, 2.831], [0.0, 3.553, 2.831], [1.538, 6.223, 4.706], [4.617, 0.893, 4.75], [3.077, 3.537, 4.73], [4.615, 6.223, 4.706], [7.692, 0.898, 4.714], [6.162, 3.55, 4.718], [-1.538, 6.214, 4.73], [1.536, 0.892, 4.75], [-0.009, 3.551, 4.718], [3.077, 7.119, 5.324], [6.169, 1.784, 5.362], [4.625, 4.444, 5.308], [-3.079, 7.099, 5.349], [-0.016, 1.784, 5.362], [-1.539, 4.436, 5.376], [0.002, 7.099, 5.349], [3.076, 1.763, 5.376], [1.528, 4.444, 5.307], [4.623, 4.459, 7.167], [1.531, 4.46, 7.166], [3.076, 7.129, 7.186], [-3.093, 7.089, 7.23], [0.017, 7.089, 7.23], [-0.025, 1.784, 7.27], [6.179, 1.784, 7.272], [-1.538, 4.44, 7.286], [3.076, 1.755, 7.371], [3.077, 5.348, 7.737], [1.464, 2.737, 7.812], [4.688, 2.736, 7.813], [0.023, 5.332, 7.894], [6.131, 5.332, 7.892], [1.544, 7.982, 7.896], [4.61, 7.981, 7.896], [-1.538, 7.811, 7.932], [-1.538, 2.681, 7.992], [3.076, 1.694, 9.439], [3.076, 5.35, 9.553], [6.089, 5.306, 9.73], [0.062, 5.306, 9.733], [6.201, 0.005, 9.732], [9.18, 0.004, 9.733], [1.571, 2.711, 9.724], [4.581, 2.712, 9.722], [-1.54, 7.953, 9.827], [-1.54, 2.695, 9.972], [1.62, 4.532, 10.368], [3.076, 7.043, 10.365], [4.532, 4.533, 10.37], [-1.539, 4.705, 10.43], [5.986, 1.686, 10.475], [0.167, 1.685, 10.476], [-3.22, 7.101, 11.179], [0.149, 7.101, 11.184], [3.074, 2.5, 11.942], [-1.539, 2.757, 12.239], [3.075, 5.339, 12.509], [-1.538, 5.394, 12.835], [5.404, 1.463, 12.881], [0.749, 1.463, 12.886], [3.081, 7.948, 13.509], [0.8, 4.234, 13.593], [5.352, 4.238, 13.589], [3.077, 0.041, 13.826], [0.788, 6.776, 14.596], [-3.866, 6.774, 14.597], [3.078, 2.782, 14.615], [-1.539, 2.772, 14.797], [-1.539, 5.417, 15.624], [0.733, 1.441, 15.596], [3.076, 5.456, 15.511], [5.428, 1.446, 15.581], [0.787, 4.123, 16.51], [3.082, 0.107, 16.536], [5.367, 4.12, 16.524], [7.689, 0.087, 16.513], [-3.864, 6.766, 17.493], [-1.55, 2.765, 17.488], [0.785, 6.794, 17.475], [3.1, 2.775, 17.469], [-1.537, 5.453, 18.44], [0.78, 1.437, 18.434], [3.068, 5.435, 18.419], [5.382, 1.442, 18.47], [7.658, 0.15, 19.389], [5.4, 4.061, 19.384], [3.101, 0.126, 19.414], [0.763, 4.104, 19.279]]}, "structure_relaxed_in_r2scan": {"lattice_angstrom": [[9.23, 0.0, 0.0], [-4.615, 7.993, 0.0], [3.899, -1.196, 33.626]], "species": ["Ru", "Ru", "Ru", "Ru", "Zr", "Zr", "Zr", "Zr", "Ru", "Ru", "Ru", "Ru", "Zr", "Zr", "Zr", "Zr", "Si", "Si", "Si", "Si", "Si", "C", "C", "C", "C", "C", "C", "C", "C", "C", "Si", "Si", "Si", "Si", "Si", "Si", "Si", "Si", "Si", "C", "C", "C", "C", "C", "C", "C", "C", "C", "Si", "Si", "Si", "Si", "Si", "Si", "Si", "Si", "Si", "C", "C", "C", "C", "C", "C", "C", "C", "C", "Si", "Si", "Si", "Si", "Si", "Si", "Si", "Si", "Si", "C", "C", "C", "C", "C", "C", "C", "C", "C", "Si", "Si", "Si", "Si", "Si", "Si", "Si", "Si", "Si", "C", "C", "C", "C", "C", "C", "C", "C", "C", "Si", "Si", "Si", "Si", "Si", "Si", "Si", "Si", "Si", "C", "C", "C", "C", "C", "C", "C", "C", "C", "Si", "Si", "Si", "Si", "Si", "Si", "Si", "Si", "Si", "C", "C", "C", "C", "C", "C", "C", "C", "C", "Si", "Si", "Si", "Si", "Si", "Si", "Si", "Si", "Si", "Si", "C", "C", "C", "C", "C", "C", "C", "C", "C", "Si", "Si", "Si", "Si", "Si", "Si", "Zr", "Zr", "Zr", "Zr", "Ru", "Ru", "Ru", "Ru", "Zr", "Zr", "Zr", "Zr", "Ru", "Ru", "Ru", "Ru", "Zr", "Zr", "Zr", "Zr", "Ru", "Ru", "Ru", "Ru", "Zr", "Zr", "Zr", "Zr", "Ru", "Ru", "Ru", "Ru", "Zr", "Zr", "Zr", "Zr"], "cartesian_positions_angstrom": [[1.473, 7.952, -13.374], [3.786, 3.963, -13.333], [1.484, 0.005, -13.317], [-0.789, 3.944, -13.322], [-0.837, 6.614, -12.497], [6.086, 2.608, -12.424], [3.771, 6.631, -12.424], [1.471, 2.629, -12.128], [6.136, 5.323, -11.788], [3.906, 1.218, -11.475], [1.469, 5.442, -11.466], [8.113, 1.136, -11.249], [-3.078, 7.462, -10.248], [-1.249, 4.251, -10.243], [4.306, 4.253, -10.267], [0.75, 7.54, -10.007], [6.278, 2.096, -9.769], [3.416, 7.059, -9.777], [1.5, 4.076, -9.602], [2.746, 1.924, -9.6], [0.253, 1.928, -9.567], [-3.077, 7.121, -7.944], [-1.525, 4.431, -7.943], [4.602, 4.431, -7.947], [6.147, 1.764, -7.891], [3.066, 7.103, -7.896], [0.007, 7.107, -7.895], [1.536, 4.417, -7.776], [3.055, 1.783, -7.773], [0.02, 1.786, -7.739], [6.15, 5.327, -7.371], [-1.543, 7.959, -7.273], [-0.03, 5.34, -7.274], [4.614, 2.699, -7.257], [3.108, 5.309, -7.259], [-1.542, 2.7, -7.241], [-4.585, 7.97, -7.242], [6.145, -0.008, -7.216], [1.542, 2.665, -7.097], [-0.004, -0.009, -5.342], [7.683, 2.665, -5.342], [6.152, 5.329, -5.398], [-1.539, 7.988, -5.354], [1.538, 2.665, -5.262], [-0.005, 5.329, -5.354], [1.54, 7.994, -5.336], [4.616, 2.663, -5.351], [3.077, 5.331, -5.352], [3.08, 7.099, -4.72], [6.15, 1.782, -4.72], [4.626, 4.446, -4.738], [-3.074, 7.091, -4.736], [-0.011, 1.769, -4.71], [-1.55, 4.45, -4.736], [-0.008, 7.099, -4.726], [3.086, 1.764, -4.711], [1.534, 4.455, -4.711], [3.077, 7.105, -2.831], [6.153, 1.776, -2.831], [4.615, 4.441, -2.831], [-3.077, 7.105, -2.831], [0.0, 1.776, -2.831], [-1.538, 4.441, -2.831], [0.0, 7.105, -2.831], [3.077, 1.776, -2.831], [1.538, 4.441, -2.831], [1.538, 6.217, -2.204], [4.615, 0.888, -2.204], [3.077, 3.553, -2.204], [4.615, 6.217, -2.204], [7.692, 0.888, -2.204], [6.153, 3.553, -2.204], [-1.538, 6.217, -2.204], [1.538, 0.888, -2.204], [0.0, 3.553, -2.204], [1.538, 6.217, -0.317], [4.615, 0.888, -0.317], [3.077, 3.553, -0.317], [4.615, 6.217, -0.317], [7.692, 0.888, -0.317], [6.153, 3.553, -0.317], [-1.538, 6.217, -0.317], [1.538, 0.888, -0.317], [0.0, 3.553, -0.317], [0.0, 0.0, 0.314], [7.692, 2.664, 0.314], [6.153, 5.329, 0.314], [-1.538, 7.993, 0.314], [1.538, 2.664, 0.314], [0.0, 5.329, 0.314], [1.538, 7.993, 0.314], [4.615, 2.664, 0.314], [3.077, 5.329, 0.314], [0.0, 0.0, 2.206], [7.692, 2.664, 2.206], [6.153, 5.329, 2.206], [-1.538, 7.993, 2.206], [1.538, 2.664, 2.206], [0.0, 5.329, 2.206], [1.538, 7.993, 2.206], [4.615, 2.664, 2.206], [3.077, 5.329, 2.206], [1.538, 6.217, 2.831], [4.615, 0.888, 2.831], [3.077, 3.553, 2.831], [4.615, 6.217, 2.831], [7.692, 0.888, 2.831], [6.153, 3.553, 2.831], [-1.538, 6.217, 2.831], [1.538, 0.888, 2.831], [0.0, 3.553, 2.831], [1.539, 6.223, 4.708], [4.619, 0.891, 4.747], [3.076, 3.541, 4.73], [4.615, 6.223, 4.707], [7.691, 0.899, 4.714], [6.163, 3.552, 4.719], [-1.539, 6.214, 4.727], [1.534, 0.893, 4.746], [-0.009, 3.551, 4.719], [3.077, 7.12, 5.324], [6.168, 1.786, 5.359], [4.625, 4.444, 5.31], [-3.078, 7.1, 5.347], [-0.015, 1.785, 5.36], [-1.538, 4.44, 5.371], [0.0, 7.098, 5.348], [3.077, 1.764, 5.362], [1.527, 4.445, 5.311], [4.622, 4.46, 7.171], [1.53, 4.46, 7.172], [3.076, 7.133, 7.184], [-3.094, 7.094, 7.226], [0.017, 7.093, 7.228], [-0.022, 1.789, 7.27], [6.174, 1.788, 7.269], [-1.538, 4.446, 7.284], [3.076, 1.758, 7.358], [3.076, 5.356, 7.739], [1.466, 2.738, 7.82], [4.686, 2.737, 7.818], [0.021, 5.338, 7.892], [6.13, 5.338, 7.888], [1.545, 7.986, 7.894], [4.608, 7.986, 7.893], [-1.539, 7.815, 7.927], [-1.539, 2.684, 7.985], [3.076, 1.688, 9.418], [3.075, 5.357, 9.549], [6.096, 5.289, 9.734], [0.054, 5.287, 9.738], [6.202, 0.016, 9.738], [9.181, 0.014, 9.736], [1.575, 2.707, 9.734], [4.577, 2.706, 9.73], [-1.54, 7.955, 9.826], [-1.54, 2.69, 9.989], [1.629, 4.528, 10.369], [3.076, 7.039, 10.387], [4.524, 4.527, 10.363], [-1.541, 4.687, 10.454], [5.979, 1.686, 10.493], [0.173, 1.684, 10.496], [-3.228, 7.071, 11.148], [0.147, 7.073, 11.148], [3.079, 2.508, 11.912], [-1.541, 2.742, 12.252], [3.078, 5.311, 12.498], [-1.535, 5.384, 12.88], [5.392, 1.467, 12.918], [0.758, 1.476, 12.918], [3.075, 7.931, 13.558], [0.811, 4.224, 13.63], [5.35, 4.23, 13.624], [3.076, 0.044, 13.81], [0.782, 6.788, 14.662], [-3.857, 6.78, 14.662], [3.08, 2.754, 14.672], [-1.538, 2.763, 14.824], [-1.544, 5.419, 15.648], [0.748, 1.441, 15.619], [3.082, 5.442, 15.557], [5.412, 1.455, 15.605], [0.784, 4.12, 16.523], [3.078, 0.112, 16.576], [5.375, 4.113, 16.547], [7.694, 0.094, 16.537], [-3.857, 6.775, 17.515], [-1.558, 2.753, 17.501], [0.782, 6.799, 17.474], [3.099, 2.766, 17.472], [-1.535, 5.45, 18.415], [0.781, 1.438, 18.412], [3.082, 5.439, 18.369], [5.382, 1.434, 18.471], [7.653, 0.133, 19.387], [5.398, 4.059, 19.376], [3.116, 0.13, 19.433], [0.757, 4.097, 19.241]]}}], "notes_on_the_results": {"notes": ["the search could add or remove atoms at the chemical potentials given, as if from a reservoir, and the interface energy includes what that gained; had the two crystals been their only source, with pure elements left over, the same cells would give 2.31 J/m², or less if those elements reacted in turn"]}, "run_times": ["structure search with the learned potential PET-MAD, 2 runs (156 to 199 atoms): 751 to 1,019 s each on 16 vCPUs (AMD EPYC, Intel Xeon).", "r²SCAN relaxation in our DFT code, 2 runs (156 to 199 atoms): 97 to 128 s each on 16 vCPUs (AMD EPYC).", "r²SCAN single point in our DFT code (156 atoms): 481 s on 16 vCPUs (AMD EPYC).", "r²SCAN single point in our DFT code (199 atoms): 216 s on 16 vCPUs (AMD EPYC)."]}